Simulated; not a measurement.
{"material": "amorphous ZnZrO₃ on 4H-SiC", "family": "amorphous insulators on GaN and silicon carbide", "design": {"channel": "4H-SiC", "host": "Zr", "guest": "Zn", "share": 0.5, "nitrogen": 0}, "what": "one cell of amorphous ZnZrO₃", "formula": "Zn23Zr23O69", "method": "Quenched from the melt with the learned potential PET-MAD, which also gave the vibrations, and relaxed with its cell in r²SCAN (our DFT code). The gap with vibrations is from one snapshot, so its difference from the gap at rest is noisy. A gap is at Γ. It passes over one filled level for every 20 anions, and up to as many empty ones that are spread over fewer than ten atoms. The optical permittivity is from r²SCAN in VASP.", "check_against_measurements": {"summary": "Barriers for holes were compared with 18 photoemission values from three groups, mostly of simple oxides on GaN. A change of insulator within one group's values was 0.63 eV off, against 1.03 eV for predicting no change, but among the metal oxides alone it was hardly better than predicting no change. Barriers for electrons failed the same check (1.6 eV off, no better than no change), and oxynitrides, the interface's own dipole and the other properties are unchecked.", "properties": {"barrier for holes": {"bar": "missed, with an error in a change of 0.63 eV, where 0.5 was allowed and predicting no change gives 1.03", "least_change_taken_as_resolved": "0.65 eV"}}, "failed": {"barrier for electrons": "an error in a change of 1.63 eV, against a bar of 0.50 and 1.60 for predicting no change"}}, "known_limit": "Against 12 measured cases on GaN and SiC, ten of this method's conduction edges were within about 0.8 eV, as often high as low. MgO's was about 3 eV too low, and that of an oxide of Al and Ti 1.5 eV too high. So a change in the barrier for electrons between insulators was no better than predicting none.", "caveats": ["By our own rule, a cell is partly crystallised if its cations' strongest Bragg peak is over half a perfect crystal's. Glassy ones have 0.15 to 0.4 of it, and some lie between.", "The hybrid's gaps of these glasses can miss those of real films by about 2 eV either way. Silica's is 9.9 eV against a measured 8.9 (Afanas'ev and Stesmans, 2000), and MgO's barriers on GaN are 2.3 eV for holes and 0.1 for electrons, against a measured 1.2 and 2.8 (Supardan and colleagues, 2019)."], "quench_ps": 15.3, "partly_crystallised": false, "density_g_cm3": 5.185, "optical_permittivity_zz": 4.126, "gap_ev": {"r2scan": 3.504, "hse06": 4.681, "dielectric_dependent_pbe0": 5.352, "dielectric_dependent_pbe0_with_vibrations": 5.169}, "cations": {"Zn": {"anions_around": 4.217, "median_bond_angstrom": 1.993}, "Zr": {"anions_around": 6.304, "median_bond_angstrom": 2.122}}, "largest_force_left_ev_angstrom": 0.045, "structure_from_learned_potential": {"lattice_angstrom": [[11.444, 0.0, 0.0], [0.0, 11.444, 0.0], [0.0, 0.0, 11.444]], "sites_fractional": [["O", 0.8671, 0.8516, 0.8185], ["Zr", 0.0666, 0.022, 0.2425], ["Zr", 0.4291, 0.2247, 0.4117], ["O", 0.731, 0.1628, 0.1939], ["O", 0.51, 0.6805, 0.0766], ["O", 0.7835, 0.0345, 0.582], ["O", 0.0129, 0.0207, 0.6135], ["Zn", 0.7958, 0.371, 0.8098], ["O", 0.5231, 0.8782, 0.8941], ["O", 0.6009, 0.6311, 0.3593], ["O", 0.0255, 0.3891, 0.3227], ["O", 0.2276, 0.6934, 0.1481], ["O", 0.2374, 0.8923, 0.6747], ["O", 0.949, 0.0289, 0.0853], ["O", 0.4845, 0.0543, 0.3399], ["Zr", 0.9965, 0.6788, 0.4886], ["Zr", 0.3708, 0.1624, 0.6816], ["O", 0.8042, 0.4873, 0.4577], ["O", 0.7366, 0.4308, 0.9563], ["Zr", 0.1415, 0.5425, 0.1733], ["Zn", 0.9064, 0.2784, 0.2415], ["Zn", 0.71, 0.4571, 0.5968], ["Zr", 0.6796, 0.3187, 0.1152], ["Zr", 0.2035, 0.3852, 0.9205], ["Zn", 0.7618, 0.8594, 0.3495], ["O", 0.6251, 0.8561, 0.4544], ["Zn", 0.2831, 0.4319, 0.653], ["Zn", 0.9651, 0.7308, 0.2341], ["Zn", 0.1584, 0.2806, 0.2929], ["O", 0.718, 0.6866, 0.9409], ["O", 0.1961, 0.1365, 0.6818], ["O", 0.5254, 0.198, 0.7793], ["O", 0.8483, 0.2457, 0.3963], ["O", 0.9621, 0.326, 0.8292], ["O", 0.5452, 0.1541, 0.5349], ["Zn", 0.9977, 0.4892, 0.7434], ["O", 0.3394, 0.3238, 0.7947], ["O", 0.0573, 0.1956, 0.1837], ["O", 0.3338, 0.0792, 0.5139], ["Zr", 0.3936, 0.362, 0.1716], ["O", 0.6668, 0.7299, 0.6951], ["Zn", 0.6524, 0.7038, 0.5246], ["O", 0.6676, 0.8385, 0.2057], ["O", 0.1634, 0.4623, 0.77], ["Zn", 0.2824, 0.1176, 0.9926], ["O", 0.106, 0.6386, 0.3318], ["O", 0.3762, 0.6514, 0.323], ["O", 0.0286, 0.5217, 0.5634], ["Zr", 0.4798, 0.9548, 0.4893], ["Zn", 0.6104, 0.561, 0.9818], ["Zn", 0.6413, 0.8162, 0.0189], ["Zn", 0.3474, 0.6641, 0.022], ["O", 0.8851, 0.9856, 0.3266], ["O", 0.9427, 0.5814, 0.8873], ["O", 0.8181, 0.5187, 0.7123], ["Zr", 0.0362, 0.1793, 0.7372], ["O", 0.4436, 0.3987, 0.3642], ["Zn", 0.5751, 0.0986, 0.2032], ["Zr", 0.5176, 0.7467, 0.2385], ["O", 0.3575, 0.8315, 0.4718], ["O", 0.9699, 0.2515, 0.5895], ["Zr", 0.4878, 0.3395, 0.896], ["Zr", 0.907, 0.1018, 0.472], ["O", 0.5275, 0.4968, 0.8382], ["O", 0.6092, 0.2269, 0.9771], ["Zr", 0.3554, 0.8751, 0.8092], ["Zn", 0.7526, 0.563, 0.315], ["O", 0.2453, 0.4252, 0.2459], ["O", 0.6996, 0.9798, 0.02], ["O", 0.2055, 0.0209, 0.108], ["O", 0.3657, 0.0564, 0.8564], ["O", 0.3138, 0.5696, 0.5596], ["Zr", 0.5474, 0.0591, 0.9298], ["O", 0.2111, 0.9584, 0.3431], ["Zn", 0.3462, 0.0243, 0.2218], ["O", 0.7251, 0.3018, 0.6721], ["Zr", 0.4448, 0.5472, 0.4438], ["O", 0.0707, 0.4163, 0.0435], ["O", 0.7686, 0.4649, 0.1823], ["Zr", 0.8214, 0.6832, 0.7973], ["O", 0.5356, 0.2682, 0.2289], ["O", 0.3573, 0.3014, 0.5628], ["O", 0.2734, 0.7979, 0.9405], ["Zr", 0.992, 0.1845, 0.0098], ["O", 0.9408, 0.0954, 0.8568], ["Zr", 0.8982, 0.4824, 0.0289], ["O", 0.5711, 0.5498, 0.5744], ["O", 0.287, 0.5036, 0.0258], ["Zn", 0.529, 0.6189, 0.7281], ["O", 0.9687, 0.5986, 0.1379], ["Zr", 0.1778, 0.9857, 0.5312], ["O", 0.6851, 0.0306, 0.7985], ["O", 0.903, 0.7437, 0.6176], ["O", 0.4861, 0.9761, 0.6674], ["O", 0.5274, 0.4265, 0.0678], ["O", 0.3124, 0.2083, 0.276], ["Zn", 0.7959, 0.0119, 0.1591], ["Zn", 0.1892, 0.8537, 0.0705], ["Zr", 0.663, 0.1426, 0.6625], ["Zn", 0.6156, 0.8793, 0.7452], ["O", 0.4621, 0.0547, 0.0839], ["Zn", 0.8968, 0.909, 0.6645], ["O", 0.1429, 0.2083, 0.915], ["O", 0.8698, 0.2963, 0.0728], ["Zr", 0.2368, 0.7769, 0.3234], ["O", 0.3816, 0.8537, 0.2271], ["O", 0.1224, 0.8043, 0.4867], ["O", 0.8595, 0.713, 0.3636], ["Zr", 0.9439, 0.3875, 0.4752], ["Zn", 0.8237, 0.9851, 0.9052], ["O", 0.3478, 0.2805, 0.017], ["O", 0.0746, 0.8468, 0.2025], ["Zn", 0.2925, 0.7346, 0.6017], ["O", 0.4092, 0.7304, 0.7288], ["O", 0.0741, 0.1078, 0.4084]]}, "structure_after_r2scan": {"lattice_angstrom": [[11.411, -0.256, 0.243], [-0.256, 11.389, 0.098], [0.243, 0.098, 11.61]], "sites_fractional": [["O", 0.8783, 0.8654, 0.7992], ["Zr", 0.0645, 0.0165, 0.2406], ["Zr", 0.4328, 0.2167, 0.4166], ["O", 0.7366, 0.1509, 0.1727], ["O", 0.5114, 0.6886, 0.0775], ["O", 0.7862, 0.0481, 0.5842], ["O", 0.0185, 0.9987, 0.5764], ["Zn", 0.7706, 0.3942, 0.8144], ["O", 0.5085, 0.8816, 0.8903], ["O", 0.5928, 0.6283, 0.3281], ["O", 0.033, 0.3918, 0.3232], ["O", 0.2298, 0.6582, 0.154], ["O", 0.23, 0.8758, 0.6813], ["O", 0.942, 0.0115, 0.0979], ["O", 0.4775, 0.0404, 0.3431], ["Zr", 0.9735, 0.6702, 0.4824], ["Zr", 0.363, 0.1542, 0.6915], ["O", 0.833, 0.5092, 0.4624], ["O", 0.7494, 0.4443, 0.9783], ["Zr", 0.1205, 0.5236, 0.1961], ["Zn", 0.8781, 0.3201, 0.2584], ["Zn", 0.719, 0.477, 0.5969], ["Zr", 0.6851, 0.3141, 0.1163], ["Zr", 0.2215, 0.3851, 0.9177], ["Zn", 0.7601, 0.8639, 0.3553], ["O", 0.6249, 0.8535, 0.4706], ["Zn", 0.2886, 0.4158, 0.6492], ["Zn", 0.9592, 0.724, 0.217], ["Zn", 0.1575, 0.2647, 0.2899], ["O", 0.7274, 0.6926, 0.9547], ["O", 0.1878, 0.1417, 0.7051], ["O", 0.5238, 0.2008, 0.7747], ["O", 0.8493, 0.2544, 0.4132], ["O", 0.9408, 0.3628, 0.847], ["O", 0.558, 0.1469, 0.5228], ["Zn", 0.0009, 0.5024, 0.7398], ["O", 0.3471, 0.3203, 0.7922], ["O", 0.0735, 0.1861, 0.1664], ["O", 0.3321, 0.0755, 0.524], ["Zr", 0.4026, 0.3408, 0.1785], ["O", 0.6597, 0.7408, 0.7249], ["Zn", 0.6863, 0.7244, 0.5565], ["O", 0.6551, 0.872, 0.2209], ["O", 0.1468, 0.4014, 0.7544], ["Zn", 0.2635, 0.1201, 0.9909], ["O", 0.083, 0.6325, 0.3354], ["O", 0.372, 0.6585, 0.3398], ["O", 0.0295, 0.5279, 0.5726], ["Zr", 0.4821, 0.9536, 0.4961], ["Zn", 0.6173, 0.5601, 0.9925], ["Zn", 0.6206, 0.8143, 0.9942], ["Zn", 0.3459, 0.6474, 0.0203], ["O", 0.8954, 0.9818, 0.3413], ["O", 0.9624, 0.6103, 0.871], ["O", 0.8132, 0.5408, 0.7193], ["Zr", 0.0452, 0.2259, 0.7568], ["O", 0.4371, 0.396, 0.3615], ["Zn", 0.581, 0.0826, 0.2104], ["Zr", 0.5102, 0.7543, 0.2361], ["O", 0.3467, 0.8372, 0.4762], ["O", 0.9847, 0.2546, 0.5958], ["Zr", 0.4885, 0.3481, 0.8954], ["Zr", 0.9207, 0.1036, 0.4681], ["O", 0.5733, 0.4904, 0.8286], ["O", 0.6083, 0.2352, 0.9684], ["Zr", 0.3449, 0.8667, 0.8122], ["Zn", 0.7492, 0.565, 0.3212], ["O", 0.2479, 0.411, 0.2183], ["O", 0.6938, 0.9725, 0.9976], ["O", 0.2108, 0.0136, 0.1124], ["O", 0.3561, 0.0521, 0.8638], ["O", 0.3276, 0.559, 0.5645], ["Zr", 0.5405, 0.0654, 0.9285], ["O", 0.1958, 0.9488, 0.3525], ["Zn", 0.3451, 0.0239, 0.2226], ["O", 0.7317, 0.32, 0.668], ["Zr", 0.4572, 0.5473, 0.438], ["O", 0.0996, 0.4495, 0.0292], ["O", 0.7471, 0.4262, 0.2336], ["Zr", 0.8195, 0.6984, 0.8054], ["O", 0.5422, 0.2546, 0.2368], ["O", 0.3719, 0.2931, 0.5668], ["O", 0.2711, 0.7815, 0.9469], ["Zr", 0.9757, 0.1745, 0.0287], ["O", 0.9329, 0.1224, 0.8592], ["Zr", 0.9253, 0.4866, 0.9956], ["O", 0.587, 0.5713, 0.564], ["O", 0.3506, 0.5015, 0.9417], ["Zn", 0.5259, 0.6159, 0.7315], ["O", 0.9521, 0.5784, 0.14], ["Zr", 0.1832, 0.9597, 0.5345], ["O", 0.6776, 0.0411, 0.7888], ["O", 0.8587, 0.7542, 0.5848], ["O", 0.4718, 0.9776, 0.6718], ["O", 0.5321, 0.4224, 0.0732], ["O", 0.3182, 0.197, 0.2829], ["Zn", 0.7769, 0.9874, 0.1404], ["Zn", 0.2151, 0.8434, 0.0857], ["Zr", 0.6643, 0.1582, 0.6553], ["Zn", 0.6019, 0.8913, 0.7411], ["O", 0.4712, 0.0524, 0.0874], ["Zn", 0.8814, 0.9163, 0.6428], ["O", 0.1297, 0.2173, 0.9301], ["O", 0.8868, 0.3127, 0.0871], ["Zr", 0.2256, 0.7677, 0.3296], ["O", 0.3601, 0.8469, 0.217], ["O", 0.1191, 0.7786, 0.4953], ["O", 0.8488, 0.7165, 0.3463], ["Zr", 0.9552, 0.3868, 0.4829], ["Zn", 0.8166, 0.9969, 0.8769], ["O", 0.3447, 0.2783, 0.0185], ["O", 0.0848, 0.8342, 0.2057], ["Zn", 0.2965, 0.7218, 0.6037], ["O", 0.406, 0.7245, 0.7311], ["O", 0.0773, 0.1342, 0.3835]]}, "run_times": ["r²SCAN and HSE06 on the channel's crystal in our DFT code (8 atoms): 8 s on 16 vCPUs (Intel Xeon).", "melt, quench and vibrations of the glass with PET-MAD, 6 runs (115 atoms): 921 to 3,405 s each on 4 vCPUs (AMD EPYC, Intel Xeon).", "r²SCAN relaxation of the glass in our DFT code, 6 runs (115 atoms): 281 to 724 s each on 16 vCPUs (Intel Xeon).", "levels of the glass in our DFT code, once with HSE06 and twice with dielectric-dependent PBE0, 6 runs (115 atoms): 456 to 703 s each on 16 vCPUs (Intel Xeon).", "melt and quench of the insulator on the channel with PET-MAD, 10 runs (285 atoms): 1,230 to 1,763 s each on 16 vCPUs (AMD EPYC).", "r²SCAN relaxation of the stack in our DFT code, 10 runs (381 atoms): 148 to 641 s each on 16 vCPUs (AMD EPYC, Intel Xeon)."]}